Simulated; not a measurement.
{"formula": "Rb2KVF6", "space_group": "C2/m", "property": "magnetic ground state among collinear orders", "method": {"name": "r²SCAN+U (U = 1 eV on V)", "program": "dft", "known_error": "On oxides and halides with a U in our tests, it told rightly whether a magnet has a net moment or is an antiferromagnet in 158 of 184, missed measured ordered moments by 0.3 μB on average, and gave an order to 10 of 11 that really have none. Its competing phases and elements may have used one too. Put on one zero, their energies agreed within 0.13 meV per atom in nine of ten, but about one magnetic run in fifty ended in another state."}, "notes": ["The moments are spins alone, and a site's is that within a sphere whose radius is about 0.4 of its atom's shortest bond.", "In our tests on five chlorides and bromides, the gap in r²SCAN with a U was up to 1.5 eV too narrow. We have tested no fluoride, whose gap may be several eV too narrow.", "With a U, an order of the d orbitals can distort a crystal far more than it really does."], "caution": "Some of these results are doubtful; see the notes after them.", "values": {"magnetic_order": "ferromagnetic", "kind_of_order_is_decided_in_this_method": false, "net_moment_μB_per_formula_unit": 2.0, "magnetisation_T": 0.13, "site_moments_μB": {"V": 1.54}}, "structure": {"cell": {"a": 10.818, "b": 6.192, "c": 6.372, "beta": 125.36}, "sites": [["Rb", "4i", 0.2466, 0, 0.7453], ["K", "2a", 0, 0, 0], ["V", "2d", 0, 0.5, 0.5], ["F", "4i", 0.2843, 0, 0.2267], ["F", "8j", 0.0316, 0.2786, 0.3181]], "relaxed_in": "r²SCAN+U (U = 1 eV on V)", "starting_structure": "a measured one from the Crystallography Open Database"}, "ground_state": {"method": "r²SCAN+U", "program": "dft", "energy_above_hull_meV_per_atom": 0}, "notes_on_the_results": {"notes": ["The lowest orders that were compared lie within 1 meV per magnetic atom of each other, so in this method the crystal would order only below about 10 K, if at all, unless other pairs of spins couple more strongly.", "The crystal's relaxation began in space group Fm-3m with 10 atoms in the primitive cell, and didn't keep that symmetry.", "The magnetic order is undecided, since the lowest states are too close to rank with confidence. One of them has opposed spins and no net moment, and the values are for another.", "This is the lowest state found from seven collinear starts. With the full k-points, and relaxed only where that promised a gain, the best other state, in which the share of V–V pairs that are opposed is none at 6.19 Å, none at 6.23 Å, all at 6.29 Å and all at 6.37 Å, lies within 0.1 meV per V of it.", "The electrons with a U may settle in several states, and this is the lowest that a search found in this cell. The orbitals with a U have less symmetry than the starting structure, and the atoms were free to follow. A run that starts from free atoms' orbitals, with high parallel spins, ends instead in a metal. Before DFT's relaxation, which may have begun from a structure that a learned potential had relaxed, that lies 57 meV per atom above the lowest state that a search of the orbitals finds."]}}